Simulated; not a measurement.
{"formula": "C6H12N2O6P2Zn2", "space_group": "P2_1/c", "property": "surface energy and band edges", "of": {"face": "(0 0 1)", "termination": "Zn, with O at 0.15 Å beneath it as cut"}, "method": {"name": "r²SCAN+rVV10 on a slab, with HSE06 for the band edges that are marked so", "program": "dft", "known_error": "In our tests on ten faces, ionisation energies were on average 0.4 eV off in HSE06 and 0.8 in r²SCAN, and up to 1.1 and 1.7 too low (MgO), and seven faces' affinities 0.3 and 0.4 eV off on average, and up to 0.9 and 1.2; the surface energy is untested."}, "notes": ["The band edges are the crystal's own, and leave out the face's states in the gap.", "The cut breaks 3.1 N–Zn (2.10 Å) and 3.1 Zn–O (1.97 Å) bonds per nm², for the two new faces together.", "The slab is bare and stoichiometric. A learned potential (PET-OMat) chose its cut and starting positions, from which r²SCAN+rVV10 relaxed it, with its middle held. A reconstruction may have been missed.", "The remaining notes are on the crystal's structure and ground state.", "The gap in r²SCAN+rVV10 is typically 20 to 30% too narrow, by our tests."], "caution": "Some of these results are doubtful; see the notes after them.", "values": {"surface_energy_J_per_m2": 0.74, "ionisation_energy_eV": 7.36, "electron_affinity_eV": 1.59, "ionisation_energy_hse06_eV": 8.17, "electron_affinity_hse06_eV": 1.11, "gap_at_face_eV": 3.28, "filled_surface_states_above_valence_top_eV": 1.58, "empty_surface_states_below_conduction_bottom_eV": 0.91, "tensile_surface_stress_averaged_over_directions_N_per_m": -0.7, "outer_atoms_move_out_from_slab_middle_A": {"Zn": -0.9}}, "structure": {"cell": {"a": 6.105, "b": 10.588, "c": 9.44, "beta": 118.27}, "sites": [["N", "4e", 0.0878, 0.1246, 0.0669], ["H", "4e", 0.0075, 0.2098, 0.6536], ["H", "4e", 0.0737, 0.6079, 0.6847], ["H", "4e", 0.099, 0.7082, 0.0567], ["H", "4e", 0.1254, 0.5946, 0.3152], ["H", "4e", 0.2552, 0.1217, 0.9162], ["H", "4e", 0.298, 0.5942, 0.5286], ["Zn", "4e", 0.4321, 0.1055, 0.2741], ["C", "4e", 0.0544, 0.2361, 0.5595], ["C", "4e", 0.0975, 0.0782, 0.9218], ["C", "4e", 0.1239, 0.5636, 0.4248], ["P", "4e", 0.3407, 0.1556, 0.5955], ["O", "4e", 0.3328, 0.1387, 0.4339], ["O", "4e", 0.3415, 0.0304, 0.6771], ["O", "4e", 0.4499, 0.7443, 0.792]], "relaxed_in": "r²SCAN+rVV10", "starting_structure": "a measured one from the Crystallography Open Database", "slab": {"atoms": 180, "thickness_A": 24.9, "surface_cell": {"a": 6.1, "b": 10.59, "gamma": 90.0}}}, "ground_state": {"method": "r²SCAN+rVV10", "program": "dft", "energy_above_hull_meV_per_atom": 124, "magnetic_order": "none"}, "notes_on_the_results": {"notes": ["Relaxing moves Zn atoms by up to 1.1 Å, so the values are of a face that has rearranged, and may no longer end as it was cut."]}, "run_times": {"this_property": ["The learned potential PET-OMat, first guess at the structure, which DFT may not use (60 atoms): 26 s on 4 vCPUs (AMD EPYC).", "The learned potential PET-OMat, screening and relaxations of candidate slabs, 4 runs: from 4.8 min (at most 128 atoms, 1 face) to 21 min (at most 128 atoms, 6 faces) on 16 vCPUs, summing to 51 min.", "r²SCAN+rVV10 relaxation in a fixed cell, 6 runs (cell with vacuum): from 56 s (120 atoms, 6 k-points, 10 steps) to 2.4 min (180 atoms, 6 k-points, 12 steps) on 16 vCPUs, summing to 11 min.", "r²SCAN+rVV10 single point, 12 runs: from 10 s (60 atoms, 30 k-points) to 60 s (180 atoms, 8 k-points, cell with vacuum) on 16 vCPUs (AMD EPYC), summing to 5.7 min.", "r²SCAN+rVV10 single point with band energies, 5 runs: from 7 s (60 atoms, 12 k-points, bands at 1 k-point) to 2.2 min (180 atoms, 8 k-points, bands at 14 k-points, cell with vacuum) on 16 vCPUs, summing to 5.6 min.", "HSE06 single point with band energies (60 atoms, 12 k-points, bands at 5 k-points): 37 s on 16 vCPUs (AMD EPYC).", "HSE06 single point, 3 runs (120 atoms, cell with vacuum): from 74 s to 1.7 min (both of those: 4 k-points) on 16 vCPUs, summing to 4.2 min.", "Together these used 21 vCPU-hours.", "These runs were for 3 cuts of its faces together."]}}